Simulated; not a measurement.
{"formula": "CuBSeS", "space_group": "Cc", "property": "point defect", "of": {"defect": "N on Se's site"}, "method": {"name": "HSE06 supercell at one k-point, with the atoms held where r²SCAN left them after a search in PBEsol, and corrected for its size", "program": "VASP 6.6.1, with our DFT code for the band gap and the permittivities, and pydefect 0.10.1 for the correction"}, "notes": ["Charges from +1 to −1 were calculated, in a supercell of 64 atoms whose images lie 10.3 Å apart. There, at one mean-value k-point, away from Γ, VASP relaxed eight defect structures with PBEsol, and then, with r²SCAN, the best at each charge that the defect held. A relaxation stops, often at its first step in the second functional, once it is predicted to gain under 4 meV more in the first or 8 meV in the second, and that gain is counted. One that runs out of steps may have up to 50 meV left. The size correction (after Kumagai and Oba) uses a static permittivity of 9.3 to 9.8 by axis.", "Only the nearest neighbours are listed, so longer bonds may be left out.", "A shallow level's depth isn't the hybrid's own, since the model takes its mass and permittivity from the study in r²SCAN.", "The remaining notes are on the crystal's structure and ground state.", "r²SCAN puts Cu's and Ag's filled d levels too high, so such a compound's gap is typically 0.6 to 1.1 eV too narrow, and can close."], "caution": "Some of these results are doubtful; see the notes after them.", "structure": {"cell": {"a": 7.272, "b": 7.272, "c": 5.846, "beta": 127.08}, "sites": [["Cu", "4a", 0, 0.137, 0], ["B", "4a", 0.0228, 0.385, 0.5011], ["Se", "4a", 0.165, 0.1479, 0.7502], ["S", "4a", 0.1161, 0.4019, 0.2516]], "relaxed_in": "r²SCAN", "starting_structure": "a calculated one from the Open Quantum Materials Database"}, "values": {"host_band_gap_eV": 2.37, "stable_charges": [0, -1], "transition_levels": [{"charges": "0/-1", "above_valence_band_eV": 0.07, "below_conduction_band_eV": 2.31, "kind": "shallow acceptor"}]}, "ground_state": {"method": "r²SCAN", "program": "our DFT code", "energy_above_hull_meV_per_atom": 35, "magnetic_order": "none"}, "notes_on_the_results": {"notes": ["VASP then ran HSE06 on two of the defect's structures and on the perfect cell, with the atoms held. Those are the states that were stable in r²SCAN or might become so, and the hybrid hasn't tested any other charge. The valence-band top is the perfect cell's highest level, moved by r²SCAN's step from its k-point to the true top, and the gap of 2.4 eV is HSE06's by our DFT code.", "As the Fermi level rises through the gap, the defect's charge goes from 0 to −1. (0/−1) is shallow: no deeper state of its hole was found, and a hydrogen-like model with a calculated band mass of 0.44 free-electron masses binds it by roughly 0.066 eV. No positive state was found to be stable in the gap.", "Counting from the valence-band top, the study from r²SCAN's energies, in the same gap, has (0/−1) shallow, about 0.066 eV from the valence-band top by a hydrogen-like model.", "At a charge of −1, it has 2 B at 1.48 Å and 2 Cu at 2.10 Å, where Se had 2 B at 2.09 Å and 2 Cu at 2.39 Å, and lies 0.3 Å off the site.", "In HSE06 some of the charge is in a band at a charge of 0, so that state is left out.", "These further numbers aren't settled. A state at a charge of 0 isn't counted, since some of the charge is in a band. If it is counted, then by HSE06's own states, at 0 and −1, (0/−1) lies 0.10 eV above the valence-band top. The energy of so spread a hole depends on the cell. At its one k-point, the perfect crystal's highest filled level lies 0.23 eV below the valence-band top, and the hole gains up to 0.13 eV by exchange with itself."], "on_the_method": {"known_error": "Only two deep acceptors' levels were checked, which were 0.06 and 0.13 eV deeper than measured."}}, "run_times": {"this_property": ["Our DFT code, r²SCAN single point (8 atoms, 75 k-points): 12 s on 4 vCPUs (AMD EPYC).", "Our DFT code, HSE06 single point with band energies (8 atoms, 75 k-points, bands at 2 k-points): 49 s on 16 vCPUs (AMD EPYC).", "Our DFT code, r²SCAN single point with band energies (8 atoms, 150 k-points, bands at 4 k-points): 15 s on 4 vCPUs (AMD EPYC).", "Our DFT code, r²SCAN DFPT Γ-point phonons, permittivity and Born charges with their ground state (8 atoms, 120 k-points, further k-points of its own for the field's response): 44 s on 16 vCPUs (AMD EPYC).", "pydefect, finite-size charge corrections, 8 runs: 2 s each on 4 vCPUs, summing to 16 s.", "Its runs, timed or not, include those on the perfect crystal, and the semilocal search for the defect's structures."]}}